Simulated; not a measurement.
{"formula": "NaMgH3", "space_group": "Pnma", "property": "band gap under pressure", "method": {"name": "r²SCAN, from cells of slightly less and more volume with the shape and atoms relaxed, at 0 K", "program": "dft", "known_error": "In our tests of r²SCAN on nine mostly stiff crystals without moments, the gap's dE/d ln V was on average 1.0 eV from the measured one and its dE/dP 7 meV per GPa, though a soft crystal's error per GPa can be many times that."}, "notes": ["The remaining notes are on the crystal's structure and ground state.", "The gap in r²SCAN is typically 20 to 30% too narrow, by our tests."], "caution": "Some of these results are doubtful; see the notes after them.", "values": {"gap_slope_with_pressure_meV_per_GPa": null, "gap_slope_with_log_volume_eV": null, "least_direct_gap_slope_with_log_volume_eV": null, "hydrostatic_bulk_modulus_GPa": 40.6}, "structure": {"cell": {"a": 5.414, "b": 7.604, "c": 5.333}, "sites": [["Na", "4c", 0.0317, 0.25, 0.494], ["Mg", "4a", 0, 0, 0], ["H", "4c", -0.0245, 0.25, 0.92], ["H", "8d", 0.2074, 0.5418, 0.7062]], "relaxed_in": "r²SCAN", "starting_structure": "a measured one, of the deuterated compound, from the Crystallography Open Database"}, "ground_state": {"method": "r²SCAN", "program": "dft", "energy_above_hull_meV_per_atom": 0, "band_gap_eV": 4.14, "magnetic_order": "none"}, "notes_on_the_results": {"notes": ["With 2% less and more volume (steps of 0.02 in ln V), and the shape and atoms relaxed, the pressure changes by +0.84 and −0.78 GPa, which is a bulk modulus of 40.6 GPa. Each 1% of volume changes a by 0.33%, b by 0.34% and c by 0.33%.", "The r²SCAN gap changes by +88 meV when squeezed and by −98 meV when stretched. Those make no single slope. The squeezed side alone gives a dE/d ln V of −4.38 eV and the stretched side −4.88, and neither counts as a result.", "The least direct gap changes by +88 meV when squeezed and by −98 meV when stretched. Those make no single slope. The squeezed side alone gives a dE/d ln V of −4.38 eV and the stretched side −4.88, and neither counts as a result."]}, "run_times": {"this_property": ["r²SCAN relaxation in a fixed cell, 6 runs (20 atoms, 200 k-points): from 8 s to 14 s (both of those: 3 steps) on 16 vCPUs (AMD EPYC), summing to 61 s.", "r²SCAN single point with band energies (20 atoms, 54 k-points, bands at 42 k-points): 11 s on 4 vCPUs (AMD EPYC).", "r²SCAN single point with band energies, 2 runs (20 atoms, 36 k-points, bands at 54 k-points): 6 to 7 s each on 16 vCPUs (AMD EPYC).", "Together these used 20 vCPU-minutes."]}}